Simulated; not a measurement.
{"formula": "Ba3Ni(CN)3", "space_group": "P6_3/m", "property": "plasma frequency and Fermi velocity", "method": {"name": "r²SCAN", "program": "The DFT code and BoltzTraP2 26.3.1", "known_error": "In our tests on 28 metals, its plasma frequencies missed the measured ones by 13% in the median and were mostly too high, most of all in the magnets Fe and FeSn, at 1.7 and 2.6 times the measured."}, "notes": ["BoltzTraP2 interpolated the bands from 1156 irreducible k-points. The sums over the Fermi surface are at 300 K, without spin–orbit coupling. The plasma frequency is Drude's, unscreened. All electrons are taken to have one mean free path λ, which isn't calculated. Correlations that make electrons heavier are left out."], "caution": "Some of these results are doubtful; see the notes after them.", "values": {"plasma_frequency_eV": 1.43, "rms_fermi_velocity_1e5_m_per_s": 2.89, "resistivity_times_mean_free_path_1e-16_ohm_m2": 71.4, "lowest_plasma_frequency_eV": 0.86, "highest_plasma_frequency_eV": 2.17, "resistivity_times_mean_free_path_along_best_axis_1e-16_ohm_m2": 32.3, "resistivity_times_mean_free_path_along_worst_axis_1e-16_ohm_m2": 181}, "structure": {"cell": {"a": 9.2, "c": 5.789}, "sites": [["Ba", "6h", 0.3543, 0.0561, 0.25], ["Ni", "2c", "1/3", "2/3", 0.25], ["C", "6h", 0.1474, 0.6806, 0.25], ["N", "6h", 0.0192, 0.689, 0.25]], "relaxed_in": "r²SCAN", "starting_structure": "a calculated one from the Open Quantum Materials Database"}, "ground_state": {"method": "r²SCAN", "program": "dft", "energy_above_hull_meV_per_atom": 0, "magnetic_order": "none"}, "notes_on_the_results": {"notes": ["The plasma frequency is 0.86 eV in the ab plane and 2.17 along c, with a root mean square of 1.43. On their own k-mesh, these sums have 0.20 states per eV and atom at the Fermi level.", "The resistivity times λ is 181 × 10⁻¹⁶ Ω m² in the ab plane and 32.3 along c, with a harmonic mean of 71.4.", "In this method it has few carriers, whose number rests on a slight overlap of the bands, so these figures are only rough.", "The remaining notes are on the crystal's structure and ground state.", "The ground state's bands, in r²SCAN, touch or overlap only slightly, and that functional can close a real gap."]}, "run_times": {"this_property": ["r²SCAN single point with band energies, 9 runs (20 atoms, 175 k-points): from 10 s (bands at 25 k-points) to 64 s (bands at 1,156 k-points) on 16 vCPUs (AMD EPYC), summing to 4.9 min.", "BoltzTraP2, band interpolation and Boltzmann transport, 5 runs (20 atoms, 5 bands): from 3 s (25 irreducible k-points) to 8 s (1,156 irreducible k-points) on 4 vCPUs (AMD EPYC), summing to 21 s.", "Together these used 79 vCPU-minutes."]}}